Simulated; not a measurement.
{"formula": "Y8RuCu2", "space_group": "C2/m", "property": "plasma frequency and Fermi velocity", "method": {"name": "r²SCAN", "program": "The DFT code and BoltzTraP2 26.3.1", "known_error": "In our tests on 28 metals, its plasma frequencies missed the measured ones by 13% in the median and were mostly too high, most of all in the magnets Fe and FeSn, at 1.7 and 2.6 times the measured."}, "notes": ["BoltzTraP2 interpolated the bands from 1662 irreducible k-points. The sums over the Fermi surface are at 300 K, without spin–orbit coupling. The plasma frequency is Drude's, unscreened. All electrons are taken to have one mean free path λ, which isn't calculated. Correlations that make electrons heavier are left out.", "These are the figures of the magnetic order that is given, and can change much with that order."], "caution": "The crystal's structure or ground state is in some doubt; see the notes after the results.", "values": {"plasma_frequency_eV": 1.89, "rms_fermi_velocity_1e5_m_per_s": 2.37, "resistivity_times_mean_free_path_1e-16_ohm_m2": 34.3, "lowest_plasma_frequency_eV": 1.61, "highest_plasma_frequency_eV": 2.26, "resistivity_times_mean_free_path_along_best_axis_1e-16_ohm_m2": 24.1, "resistivity_times_mean_free_path_along_worst_axis_1e-16_ohm_m2": 46.8, "spin_polarisation_of_current_percent": 9}, "structure": {"cell": {"a": 17.311, "b": 5.145, "c": 6.685, "beta": 107.67}, "sites": [["Y", "4i", 0.0899, 0, 0.4374], ["Y", "4i", 0.1676, 0, 0.9758], ["Y", "4i", 0.3031, 0, 0.6779], ["Y", "4i", 0.4662, 0, 0.2031], ["Ru", "2a", 0, 0, 0], ["Cu", "4i", 0.3162, 0, 0.2809]], "relaxed_in": "r²SCAN", "starting_structure": "a calculated one from the Alexandria database"}, "ground_state": {"method": "r²SCAN", "program": "dft", "energy_above_hull_meV_per_atom": 32, "magnetic_order": "ferromagnetic", "kind_of_order_is_decided_in_this_method": false}, "notes_on_the_results": {"notes": ["The plasma frequency is 2.26 eV along b, 1.72 at 2° from the normal to the ab plane and 1.61 at 2° from a, with a root mean square of 1.89.", "The resistivity times λ is 24.1 × 10⁻¹⁶ Ω m² along b, 40.5 at 3° from the normal to the ab plane and 46.8 at 3° from a, with a harmonic mean of 34.3.", "The mean plasma frequency is 1.39 eV for the majority spin and 1.27 eV for the minority spin, which add in squares. In these sums the two spins have 0.33 and 0.29 states per eV and atom, with root-mean-square velocities of 2.41 and 2.33 × 10⁵ m/s. With one relaxation time, the current's spin polarisation is 9%, in favour of the majority spin.", "The remaining notes are on the crystal's structure and ground state.", "The magnetic order is undecided, since a rougher run with opposed spins, which are slight within the atomic spheres, ended near or below parallel spins and wasn't followed up. DFT often gives a metal weak moments that the real one lacks, so this one's may not be real."]}, "run_times": {"this_property": ["r²SCAN single point with band energies, 9 runs (11 atoms, 320 k-points, spin-polarised): from 34 s (bands at 86 k-points) to 80 s (bands at 320 k-points) on 16 vCPUs (AMD EPYC), summing to 9.3 min.", "BoltzTraP2, band interpolation and Boltzmann transport, 4 runs (11 atoms): from 5 s (15 bands, 86 irreducible k-points) to 21 s (16 bands, 1,662 irreducible k-points) on 4 vCPUs (AMD EPYC), summing to 40 s.", "Together these used 2.5 vCPU-hours."]}}